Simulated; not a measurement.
{"material": "ZrRuP", "space_group": "Pnma (62)", "method": "Plane-wave PAW DFT in our DFT code, on a perfect, fully ordered crystal, which may really be disordered, or stable only at another pressure or temperature. The main method, r²SCAN, relaxed it at 0 K within its space group, and searched its primitive cell for a lower electronic or magnetic state. Its Fermi surface is in r²SCAN, PBEsol, LAK (the meta-GGA of Lebeda, Aschebrock and Kümmel), HSE06 and r²SCAN with spin–orbit coupling, all from that structure and any moments, with no further search. Spin–orbit coupling is left out unless it's named. The interpolated bands were cut into sheets at a row of energies, for a thermal mean at 295 K, and Chambers's formula was summed over the electrons' semiclassical orbits on them, without magnetic breakdown. Except in any section on phonons, the scattering isn't calculated. Every state is assumed to have either the same mean free path λ or the same relaxation time, whose size then cancels from the weak-field Hall coefficient.", "definitions": "The Hall tensor R is that of E = (R B) × J, and is negative for electrons. Its mean is a third of its trace. The Hall density is 1/|eR|, from that mean, and counts the carriers only for a single round pocket. ρλ is the resistivity times an equal path, and its mean is that of the mean conductivity. The Hall mobility is the size of the mean R over the mean resistivity, so in an anisotropic metal it mixes directions. It's left out where the anisotropy is extreme, or puts it above the mobility for every choice of axes. The ballistic conductance is per area of the named plane. x lies along a, y in the plane of a and b, and z at right angles to both.", "tests": "Our tests, as shares of a Hall tensor's largest component (or of 0.5e-10 m³/C, if that is more), for assumed scattering: in the main method, finer meshes and sheets moved about 4,000 metals' tensors at 0 K by a median 0.3%, about one in 100 by over 10%, and the worst by 56%. Our own sum over the triangles stands in for the orbits where the usual sheets failed, where ρλ differs over tenfold between directions, or where the tensors at 0 and 295 K lie very far apart. In PBEsol, VASP with BoltzTraP2 repeated 131 cells of up to 8 atoms within a median 2.5% for equal paths and 5% for equal times, though a tenth were over about 20% off, and the worst 73%. The finer settings moved the mean transverse magnetoresistance at 100 T nm by a median 0.3% of itself and up to 20%, where it's over 0.001%. HSE06's k-mesh is twice as coarse as the others', and neither it nor the phonons' meshes were tested.", "lab_check": "Our Hall coefficients missed their lab check, which was fixed beforehand for equal paths. In 15 nonmagnetic compounds at room temperature, two of them silicides and none an aluminide, the main method's differed from the measured ones by a median 59%, with one sign wrong, and 5 of 14 elements' signs were wrong too. For equal times the compounds' differed by 57%, with no sign wrong. With the phonons' own scattering they differed by 39%, with no sign wrong, in the 14 that gave a value. Most of the measurements are of films or were read off figures, and three doubtful ones were left out. Other studies of three of our worst misses, which we looked for only afterwards, differ from those used by up to tenfold and lie nearer to ours, so these figures may overstate our errors up to twofold.", "series": ["Crystals in Pnma with 4 P, 4 Ru and 4 X in the primitive cell: Hall coefficients", "Crystals in Pnma with 4 P, 4 Zr and 4 X in the primitive cell: Hall coefficients"], "doubts": ["Some of these results are doubtful; see the notes after them."], "with_the_phonons'_scattering": "Its phonons weren't calculated, so its stability is unchecked too.", "Hall_coefficient_at_295_K_for_assumed_scattering_1e-10_m3_C": {"r²SCAN": {"equal_mean_free_paths": {"field along a": -0.967, "field along b": 0.614, "field along c": -0.124, "mean": -0.159}, "equal_relaxation_times": {"field along a": -0.876, "field along b": 0.267, "field along c": -0.5, "mean": -0.369}}, "PBEsol": {"equal_mean_free_paths": {"field along a": -0.621, "field along b": 0.562, "field along c": 0.036, "mean": -0.008}, "equal_relaxation_times": {"field along a": -0.792, "field along b": 0.264, "field along c": -0.571, "mean": -0.367}}, "LAK": {"equal_mean_free_paths": {"field along a": -1.05, "field along b": 0.533, "field along c": -0.131, "mean": -0.215}, "equal_relaxation_times": {"field along a": -0.842, "field along b": 0.148, "field along c": -0.397, "mean": -0.364}}, "HSE06": {"equal_mean_free_paths": {"field along a": -1.33, "field along b": 0.869, "field along c": -0.364, "mean": -0.275}, "equal_relaxation_times": {"field along a": -0.687, "field along b": 0.511, "field along c": -0.38, "mean": -0.186}}, "r²SCAN with spin–orbit coupling": {"equal_mean_free_paths": {"field along a": -1.07, "field along b": 0.499, "field along c": -0.169, "mean": -0.249}, "equal_relaxation_times": {"field along a": -0.941, "field along b": 0.005, "field along c": -0.449, "mean": -0.462}}}, "its_mean_for_equal_paths": {"sign": "It's within 0.05e-10 m³/C of zero in at least one method, so its sign is unsure.", "range_across_methods_1e-10_m3_C": 0.267, "as_percent_of_their_mean_size": 150.0}, "from_that_mean": {"r²SCAN": {"sign": "as of electrons", "Hall_density_1e22_per_cm3": 39.3, "Hall_density_per_atom": 5.99, "Hall_mobility_for_each_nm_of_path_cm2_V_s": 0.092}, "LAK": {"sign": "as of electrons", "Hall_density_1e22_per_cm3": 29.0, "Hall_density_per_atom": 4.42, "Hall_mobility_for_each_nm_of_path_cm2_V_s": 0.123}, "HSE06": {"sign": "as of electrons", "Hall_density_1e22_per_cm3": 22.7, "Hall_density_per_atom": 3.47, "Hall_mobility_for_each_nm_of_path_cm2_V_s": 0.153}, "r²SCAN with spin–orbit coupling": {"sign": "as of electrons", "Hall_density_1e22_per_cm3": 25.1, "Hall_density_per_atom": 3.83, "Hall_mobility_for_each_nm_of_path_cm2_V_s": 0.141}}, "by_band_in_r²SCAN_for_equal_paths": {"about": "The bands near the Fermi level, upwards in energy, but for those with next to no part. Two that a screw axis sticks together on a face of the zone count as one.", "bands": [{"percent_of_the_conductivity": 46.0, "part_of_the_mean_Hall_coefficient_1e-10_m3_C": 2.47}, {"percent_of_the_conductivity": 54.0, "part_of_the_mean_Hall_coefficient_1e-10_m3_C": -2.63}]}, "magnetoresistance": {"about": "The rise of the resistivity in a field, in % and to no finer than 0.001, for equal paths. It depends only on the field times the path. A mean is over fields and currents along x, y and z. These values have no lab check.", "transverse_mean": {"r²SCAN": {"100 T nm": 0.77, "1000 T nm": 30.0}, "PBEsol": {"100 T nm": 0.9, "1000 T nm": 32.0}, "LAK": {"100 T nm": 0.73, "1000 T nm": 30.0}, "HSE06": {"100 T nm": 0.68, "1000 T nm": 29.0}, "r²SCAN with spin–orbit coupling": {"100 T nm": 1.5, "1000 T nm": 42.0}}, "longitudinal_mean": {"r²SCAN": {"100 T nm": 0.52, "1000 T nm": 18.0}, "PBEsol": {"100 T nm": 0.57, "1000 T nm": 19.0}, "LAK": {"100 T nm": 0.49, "1000 T nm": 18.0}, "HSE06": {"100 T nm": 0.48, "1000 T nm": 18.0}, "r²SCAN with spin–orbit coupling": {"100 T nm": 0.49, "1000 T nm": 14.0}}, "in_r²SCAN_at_100_T_nm": {"field along x": {"current along x": 0.85, "current along y": 0.7, "current along z": 0.77}, "field along y": {"current along x": 1.3, "current along y": 0.44, "current along z": 0.59}, "field along z": {"current along x": 0.93, "current along y": 0.33, "current along z": 0.28}}}, "Fermi_surface": {"r²SCAN": {"rho_lambda_1e-16_ohm_m2": {"along a": 21.2, "along b": 18.0, "along c": 14.1, "mean": 17.3}, "mean_speed_1e5_m_s": 3.07, "ballistic_conductance_1e15_S_m2": {"(001)": 0.468, "(100)": 0.39, "(010)": 0.432, "(110)": 0.395, "(101)": 0.445, "(011)": 0.451, "(111)": 0.424}}, "PBEsol": {"rho_lambda_1e-16_ohm_m2": {"along a": 21.0, "along b": 17.9, "along c": 14.0, "mean": 17.1}, "mean_speed_1e5_m_s": 2.9, "ballistic_conductance_1e15_S_m2": {"(001)": 0.472, "(100)": 0.395, "(010)": 0.433, "(110)": 0.4, "(101)": 0.449, "(011)": 0.456, "(111)": 0.428}}, "LAK": {"rho_lambda_1e-16_ohm_m2": {"along a": 21.2, "along b": 18.3, "along c": 14.3, "mean": 17.5}, "mean_speed_1e5_m_s": 3.08, "ballistic_conductance_1e15_S_m2": {"(001)": 0.461, "(100)": 0.387, "(010)": 0.429, "(110)": 0.39, "(101)": 0.442, "(011)": 0.446, "(111)": 0.419}}, "HSE06": {"rho_lambda_1e-16_ohm_m2": {"along a": 21.3, "along b": 19.5, "along c": 14.4, "mean": 17.9}, "mean_speed_1e5_m_s": 3.65, "ballistic_conductance_1e15_S_m2": {"(001)": 0.455, "(100)": 0.383, "(010)": 0.408, "(110)": 0.371, "(101)": 0.434, "(011)": 0.43, "(111)": 0.404}}, "r²SCAN with spin–orbit coupling": {"rho_lambda_1e-16_ohm_m2": {"along a": 21.4, "along b": 18.1, "along c": 14.5, "mean": 17.6}, "mean_speed_1e5_m_s": 3.02, "ballistic_conductance_1e15_S_m2": {"(001)": 0.453, "(100)": 0.383, "(010)": 0.426, "(110)": 0.39, "(101)": 0.438, "(011)": 0.446, "(111)": 0.419}}}, "at_0_K": {"Hall_coefficient_1e-10_m3_C": {"r²SCAN": {"equal_mean_free_paths": {"field along a": -1.11, "field along b": 0.642, "field along c": -0.124, "mean": -0.197}, "equal_relaxation_times": {"field along a": -1.03, "field along b": 0.25, "field along c": -0.479, "mean": -0.421}}}, "largest_change_of_a_component_with_finer_meshes_and_sheets_in_r²SCAN": {"equal_mean_free_paths": {"1e-10_m3_C": 0.001, "percent_of_the_largest_component": 0.1}, "equal_relaxation_times": {"1e-10_m3_C": 0.004, "percent_of_the_largest_component": 0.4}}}, "copper_calculated_likewise": {"Hall_coefficient_at_295_K_1e-10_m3_C": {"with_the_phonons'_scattering": {"r²SCAN": -0.399, "PBEsol": -0.389, "RPBE": -0.477}, "equal_mean_free_paths": {"r²SCAN": -0.357, "PBEsol": -0.358, "LAK": -0.35, "HSE06": -0.375}, "equal_relaxation_times": {"r²SCAN": -0.452, "PBEsol": -0.453, "LAK": -0.444, "HSE06": -0.472}}, "transverse_magnetoresistance_at_100_T_nm_percent": {"r²SCAN": 0.027, "PBEsol": 0.027, "LAK": 0.027, "HSE06": 0.028}}, "structure_in_r²SCAN": {"conventional_cell": {"lengths_A": [6.4495, 3.8803, 7.3179], "angles_deg": [90.0, 90.0, 90.0]}, "primitive_vectors_A": [[6.4495, 0.0, 0.0], [0.0, 3.8803, 0.0], [0.0, 0.0, 7.3179]], "fractional_sites": [["Zr", 0.0213, 0.25, 0.1819], ["Zr", 0.4787, 0.75, 0.6819], ["Zr", 0.9787, 0.75, 0.8181], ["Zr", 0.5213, 0.25, 0.3181], ["Ru", 0.1506, 0.25, 0.5609], ["Ru", 0.3494, 0.75, 0.0609], ["Ru", 0.8494, 0.75, 0.4391], ["Ru", 0.6506, 0.25, 0.9391], ["P", 0.2758, 0.25, 0.8796], ["P", 0.2242, 0.75, 0.3796], ["P", 0.7242, 0.75, 0.1204], ["P", 0.7758, 0.25, 0.6204]]}, "notes_on_the_results": {"doubts": ["In HSE06 the program warned of a possible lower state, with a gap or unpaired spins, though true metals can get that warning too. None was searched for.", "In r²SCAN its bands' parts of the mean Hall coefficient for equal paths nearly cancel, so unequal scattering could change even its sign."]}, "run_times": ["r²SCAN relaxation of the crystal, with a search for lower electronic states, in our DFT code (12 atoms): 260 s on 32 vCPUs (AMD EPYC).", "r²SCAN Fermi sheets at 295 K, with their orbits in a magnetic field, in our DFT code (12 atoms): 113 s on 16 vCPUs (AMD EPYC).", "r²SCAN Fermi sheets at 0 K, with their orbits in a magnetic field, in our DFT code, 2 runs (12 atoms): 80 to 87 s each on 16 vCPUs (AMD EPYC, Intel Xeon).", "PBEsol Fermi sheets at 295 K, with their orbits in a magnetic field, in our DFT code (12 atoms): 152 s on 16 vCPUs (Intel Xeon).", "LAK Fermi sheets at 295 K, with their orbits in a magnetic field, in our DFT code (12 atoms): 96 s on 16 vCPUs (Intel Xeon).", "HSE06 Fermi sheets at 295 K, with their orbits in a magnetic field, in our DFT code (12 atoms): 118 s on 16 vCPUs (AMD EPYC).", "r²SCAN with spin–orbit coupling Fermi sheets at 295 K, with their orbits in a magnetic field, in our DFT code (12 atoms): 239 s on 16 vCPUs (Intel Xeon)."]}